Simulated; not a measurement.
{"formula": "CaInAlF6", "space_group": "P312", "property": "second-order optical susceptibility", "method": {"name": "r²SCAN perturbation theory to third order, for the electrons at low frequency with the ions held", "program": "The DFT code, with our own scripts for the figures over directions", "known_error": "In our tests on 17 crystals with gaps over 1.5 eV in r²SCAN, a main entry was typically 15% from the one measured with infrared light and at worst 3 times it, in NaNO₂, and small entries were far rougher."}, "notes": ["The response has local fields but no excitons, and keeps r²SCAN's own gap, which is about 4.7 eV on its k-mesh, though a mesh can miss the band edges.", "d is half of χ⁽²⁾, in Voigt's notation with x along a and z along c. Symmetry, and Kleinman's at low frequency, gives the entries that aren't listed, and all change sign in the inverted crystal.", "A powder's d is Kurtz and Perry's root mean square over orientations, which ignores phase matching. The largest d is a size, without its sign.", "Miller's ratio is the powder's d over the cube of the mean linear susceptibility.", "A direction in square brackets is a lattice vector's.", "The remaining notes are on the crystal's structure and ground state.", "The gap of a halide in r²SCAN is typically 25 to 35% too narrow, by our tests."], "values": {"powder_d_pm_per_V": 0.55, "largest_d_with_pump_and_harmonic_polarised_alike_pm_per_V": 0.8, "light_polarised_for_that_d": "along [1 −1 0]", "d_pm_per_V": {"d22": 0.8}, "refractive_indices_for_light_polarised": {"across c": 1.524, "along c": 1.513}, "miller_ratio_pm_per_V": 0.246}, "structure": {"cell": {"a": 5.573, "c": 5.645}, "sites": [["Ca", "1a", 0, 0, 0], ["In", "1d", "1/3", "2/3", 0.5], ["Al", "1e", "2/3", "1/3", 0], ["F", "6l", 0.3904, 0.0725, 0.8172]], "relaxed_in": "r²SCAN", "starting_structure": "a calculated one from the Alexandria database"}, "ground_state": {"method": "r²SCAN", "program": "dft", "energy_above_hull_meV_per_atom": 85, "magnetic_order": "none"}, "run_times": {"this_property": ["r²SCAN DFPT Raman tensors and χ⁽²⁾ with their ground state (9 atoms, 3×3×3 k-mesh, 4×4×4 k-mesh for the density and further k-points of its own for the field's response): 17 s on 16 vCPUs (AMD EPYC)."]}}